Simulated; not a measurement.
{"formula": "Na2TiO3", "space_group": "C2/c", "property": "lattice thermal conductivity", "of": {"temperature_K": 300}, "method": {"name": "the phonons' Boltzmann equation with three-phonon, four-phonon and isotope scattering, and wave-like tunnelling between branches, on forces from r²SCAN", "program": "The DFT code, phono3py 4.13 and FourPhonon 1.3, with our own scripts for the force constants", "known_error": "In our test of r²SCAN near 300 K on 44 crystals that are bonded in three dimensions, it lay typically 13% above single crystals' measured values and 50% above polycrystals', and one in ten was off by a factor of 2."}, "notes": ["The crystal is taken as perfectly ordered, and any mixing of its elements on one kind of site, as in a solid solution, would usually lower the conductivity, and greatly if their masses differ widely.", "The conductivity is a mean over directions, for the perfect lattice as it is at 0 K, whether or not that survives to this temperature.", "The force constants were fitted to the forces in 118 randomly displaced supercells, with Born charges found by perturbation theory with r²SCAN.", "The strongest bonds set the cubic forces' share, which says little of a loosely held atom.", "The carriers' medians are weighted by the heat that each mode carries, and that of the free path needn't be the product of the other two. These medians follow whichever modes still carry the heat, so more scattering can raise them.", "The carriers' speed along a direction is only its part that way, and the figures that name no direction are of the mean.", "Branches are counted from the lowest at each wavevector.", "The phonons' mesh has 810 wavevectors, and a listed mode's share of the heat is that of all its equivalent wavevectors together. The modes nearest Γ also stand for the longer waves that the mesh misses, so their shares, and those of the lowest frequencies, depend on the mesh.", "Tunnelling between branches is in the conductivity, and is left out of the shares of the heat and of the medians.", "An element's sites are numbered in the order in which the structure lists them.", "Wavevectors q are in the reciprocal axes of the conventional cell.", "The remaining notes are on the crystal's structure and ground state.", "In a wide-gap oxide of Ti, V, Nb, Ta, Mo or W, the gap in r²SCAN is typically 0 to 15% below the measured edge of absorption, by our tests."], "structure": {"cell": {"a": 9.891, "b": 6.445, "c": 5.531, "beta": 115.64}, "sites": [["Na", "8f", 0.1651, 0.0828, 0.0637], ["Ti", "4e", 0, 0.4161, 0.25], ["O", "4e", 0, 0.1415, 0.25], ["O", "8f", 0.1364, 0.4483, 0.065]], "relaxed_in": "r²SCAN", "starting_structure": "a calculated one from the Materials Cloud three-dimensional crystals database, as copied in the data set Massive Atomic Diversity"}, "values": {"conductivity_W_per_m_K": 7.6, "conductivity_by_axis_W_per_m_K": {"a": 9.4, "b": 5.5, "c": 11}, "principal_conductivities_W_per_m_K": [5.5, 5.5, 12], "isotopically_pure_conductivity_W_per_m_K": 7.6, "conductivity_in_100_nm_grains_W_per_m_K": 5.4, "conductivity_by_axis_within_one_100_nm_grain_W_per_m_K": {"a": 6.5, "b": 3.8, "c": 7.7}, "frequency_below_which_heat_is_carried_in_100_nm_grains_cm-1": {"50%": 100, "90%": 338}, "percent_of_heat_by_the_lowest_three_branches_in_100_nm_grains": 67, "lattice_thermal_diffusivity_mm2_per_s": 3.1, "isochoric_heat_capacity_MJ_per_m3_K": 2.45, "heat_carriers": {"median_free_path_nm": 27, "median_speed_km_per_s": 3.5, "median_lifetime_ps": 6.4, "percent_of_heat_capacity_that_carries_half_the_heat": 1.3}, "heat_carriers_along_the_best_direction": {"median_speed_km_per_s": 3.0, "median_lifetime_ps": 6.8, "percent_of_heat_capacity_that_carries_half_the_heat": 0.76}, "heat_carriers_along_the_worst_direction": {"median_speed_km_per_s": 2.5, "median_lifetime_ps": 6.7, "percent_of_heat_capacity_that_carries_half_the_heat": 0.58}, "frequency_below_which_heat_is_carried_cm-1": {"50%": 76, "90%": 254}, "percent_of_heat_by_frequency_cm-1": {"0 to 50": 26, "50 to 100": 37, "100 to 150": 17, "150 to 200": 6, "200 to 250": 4, "250 to 300": 2, "300 to 350": 2, "350 to 400": 1, "400 to 450": 1, "over 450": 4}, "percent_of_heat_by_branch": {"1": 31, "2": 23, "3": 22, "4": 3, "5": 2, "6": 2, "7 to 36": 17}, "modes_that_carry_the_most_heat": [{"branch": 3, "at": "q = (0, 0, 1/9)", "equivalent_wavevectors": 2, "frequency_cm-1": 54, "speed_km_per_s": 7.6, "lifetime_ps": 24, "percent_of_heat": 2.5}, {"branch": 2, "at": "q = (0, 1/9, 0)", "equivalent_wavevectors": 2, "frequency_cm-1": 25, "speed_km_per_s": 4.3, "lifetime_ps": 94, "percent_of_heat": 2.3}, {"branch": 1, "at": "q = (1/5, 0, 0)", "equivalent_wavevectors": 2, "frequency_cm-1": 24, "speed_km_per_s": 3.6, "lifetime_ps": 86, "percent_of_heat": 2.0}, {"branch": 3, "at": "q = (0, 1/9, 1/9)", "equivalent_wavevectors": 4, "frequency_cm-1": 63, "speed_km_per_s": 7.2, "lifetime_ps": 14, "percent_of_heat": 2.0}, {"branch": 1, "at": "q = (1/5, 1/9, 0)", "equivalent_wavevectors": 4, "frequency_cm-1": 27, "speed_km_per_s": 3.4, "lifetime_ps": 59, "percent_of_heat": 2.0}, {"branch": 1, "at": "q = (1/5, 0, −1/9)", "equivalent_wavevectors": 2, "frequency_cm-1": 34, "speed_km_per_s": 4.2, "lifetime_ps": 53, "percent_of_heat": 1.7}, {"branch": 1, "at": "q = (0, 1/9, 1/9)", "equivalent_wavevectors": 4, "frequency_cm-1": 26, "speed_km_per_s": 3.2, "lifetime_ps": 55, "percent_of_heat": 1.6}, {"branch": 2, "at": "q = (1/5, 1/9, −1/9)", "equivalent_wavevectors": 4, "frequency_cm-1": 40, "speed_km_per_s": 4.2, "lifetime_ps": 32, "percent_of_heat": 1.6}], "heat_capacity_weighted_anharmonic_linewidth_percent_of_frequency": 2.1, "cubic_forces_at_classical_thermal_displacements_percent_of_harmonic": 17, "four_phonon_percent_of_heat_carrying_phonons_scattering": 7, "tunnelling_percent_of_conductivity": 6}, "ground_state": {"method": "r²SCAN", "program": "dft", "energy_above_hull_meV_per_atom": 0, "magnetic_order": "none"}, "notes_on_the_results": {"notes": ["The direction of the lowest principal value lies along b.", "The conductivity would be 7% higher without four-phonon scattering, and 1% lower in the relaxation-time approximation.", "Our own correction for the longest sound waves, which phono3py's mesh samples poorly, gives 11% of the conductivity.", "The grains' walls are taken to scatter every phonon. The conductivity in grains includes 0.46 W/(m K) of tunnelling, which was calculated again with the walls' scattering added to the modes' widths. The values by axis within one grain include tunnelling.", "Tunnelling isn't calculated again for the mean values without four-phonon scattering and with one isotope of each element, but is held at 0.45 W/(m K).", "By the fitted force constants, the lowest optical mode at Γ is 150 cm⁻¹, with 49% of its kinetic energy on Ti, 26% on Na and 25% on O (22% on O1); and the lowest mode of the waves that double the cell, at q = (1/2, 1/2, 1/2), is 64 cm⁻¹, with 43% of its kinetic energy on Na, 38% on O (20% on O2 and 18% on O1) and 18% on Ti. A mode can be low because its atoms are heavy, so these shares needn't show which atom is held most loosely.", "A separate calculation of its harmonic spectrum, by frozen waves, found no imaginary mode at its own wavevectors."]}, "run_times": {"this_property": ["Drawing of randomly displaced supercells: 2 s on 4 vCPUs (AMD EPYC).", "r²SCAN single point, 66 runs: from 11 s (48 atoms, 4 k-points) to 31 s (48 atoms, 2×2×2 k-mesh) on 4 vCPUs, summing to 21 min.", "r²SCAN single point, 56 runs: from 7 s (60 atoms, 6 k-points) to 16 s (60 atoms, 2×2×2 k-mesh) on 16 vCPUs (AMD EPYC), summing to 11 min.", "r²SCAN DFPT permittivity and Born charges with their ground state (12 atoms, 60 k-points, further k-points of its own for the field's response): 12 s on 16 vCPUs (AMD EPYC).", "phono3py and FourPhonon, phonon Boltzmann transport with three-phonon scattering and randomly sampled four-phonon processes, after a fit of force constants to given forces (12 atoms, 810 three-phonon q-points): 8.3 min on 16 vCPUs (Intel Xeon).", "Together these used 6.5 vCPU-hours."]}}